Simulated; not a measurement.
{"formula": "SiC", "crystal": "3C-SiC", "space_group": "F-43m", "property": "how much a point defect lowers the lattice thermal conductivity", "of": {"defect": "Be on Si's site", "site": "4a (0, 0, 0)", "charge": -1, "unpaired_electrons": 1, "guest's_distance_from_that_site_in_r²SCAN_Å": 0.23, "masses_amu": {"Be": 9.0, "Si": 28.1}, "1e20_per_cm3_as_percent_of_the_atoms": 0.1}, "series": ["Defects on Si's site in 3C-SiC, at a charge of −1, as scatterers of heat", "Be on Si's site in 3C-SiC, at each charge, as a scatterer of heat", "Be on Si's site in different crystals, at a charge of −1, as a scatterer of heat"], "method": {"programs": "VASP 6.6.1 for the forces, phono3py 4.13 for three-phonon scattering and the Boltzmann equation, FourPhonon 1.3 for four-phonon scattering, and our own scripts for the sum over the three lowest branches, isotope scattering (by Tamura's formula), relaxations, force constants and T-matrix", "steps": ["The defect's spin and starting structure were taken from a separate search of ours in VASP, among several structures.", "It was relaxed in r²SCAN in supercells of 64 and 216 sites, and from r²SCAN's structure in HSE06 and in PBEsol in 64, each at that method's own lattice constants, in a uniform background charge, with its spin held. Since one k-point can distort a defect in the small supercell, r²SCAN relaxed it there with 4 symmetric ones, and the force that one alone then leaves was taken out of the other two methods' relaxations. Its distances and stretching constants are given for the large supercell in r²SCAN, and for the small one in the other two. ", "In each of those, force constants were calculated for the guest and its first neighbours, and for any far-moved or spin-bearing atoms and their neighbours, by moves of ±0.02 Å, with symmetry used for equivalent atoms. In r²SCAN's small supercell that was done for the nearest 17 atoms, out to about the second neighbours, and every method takes the outer ones' part from there. HSE06 and PBEsol take the change from the small supercell to the large one from r²SCAN. Further out, to about 8 Å, the change in the force constants comes from the defect's strain and the pure crystal's third-order constants.", "Each phonon's rate of scattering is the T-matrix's, which holds to all orders for one defect in an endless crystal (after Mingo and others, 2010). It's averaged over the defect's orientations, multiplied by the concentration, and added to the phonon's other rates. A rate that is given for a frequency is a weighted mean over the phonons within about 12% of it, each scaled to it as the fourth power (or within about 20% and as the square, for the pure crystal's). So near a sharp resonance it can be far from the rate at that very frequency. Mass and bonds interfere, so their separate parts don't add up to the whole. A resonance here is a frequency at which one scattering channel's phase shift rises through an odd multiple of π/2, where that channel scatters as strongly as it can. It may be sharp or very broad, and is counted only if the shift goes on by at least 0.1π before it falls back. The shifts are found with the crystal's spectrum smoothed over about 0.2% of its highest frequency, so a resonance that needs a sharper feature of that spectrum, such as a flat band's edge, isn't counted. In 200 tests on coarser grids of frequencies and wavevectors, 96% gave the same result within 3%. In the others the lowest resonance moved by up to 60%, or was found on only one grid.", "The pure crystal was relaxed in each method, at 0 K and with no thermal expansion. HSE06's was relaxed in r²SCAN with the hybrid's change in the forces and stress added, as found in a supercell of 64 atoms.", "Its harmonic force constants come from moving each atom by ±0.02 Å, in r²SCAN in a supercell of 216 atoms. HSE06's and PBEsol's are those, plus the method's own difference from r²SCAN in 64 atoms. Each supercell has one k-point, away from Γ, and a cutoff of 420 eV. The dipoles' long-range part has VASP's Born charges in PBEsol, and the electronic permittivity in r²SCAN from our DFT code. It's multiplied by 1.02 in HSE06 and 0.92 in PBEsol, as fitted to their distant force constants.", "Its third- and fourth-order constants were fitted to the forces in small, randomly shaken supercells, in r²SCAN and in PBEsol. HSE06 has no fit of its own. It takes r²SCAN's, with the third order multiplied by 1.02, the ratio of the two methods' cubic forces in one shaken supercell.", "The conductivity is the lattice's alone, with three-phonon, four-phonon and natural isotope scattering, and is a mean over directions unless one is named. Relaxation times were summed over a mesh of 29,791 wavevectors, except in the three lowest branches, which our own script summed over 6,000 distinct ones that crowd towards Γ. There the three- and four-phonon rates are interpolated, with the three-phonon ones near Γ calculated on meshes two and four times as fine. For longer waves than were calculated, both are taken to fall as the square of the frequency. What the full solution of the Boltzmann equation adds to the relaxation times' result was taken from a mesh of 9,261 wavevectors, and the tunnelling between branches was added."], "known_error": "This method missed our pass mark against measurements at 300 K. For 11 impurities that give few free carriers, r²SCAN's added thermal resistivity is typically off by a factor of 1.6, either way, where the mark was 1.5. The worst three are off by 2.5 to 3, and the conductivity itself typically by 22%. Of 21 pairs of their samples that differ clearly, 15 are in the right order. A twelfth impurity gave no result. It's much worse for dopants that give free carriers. For five in Si, 3C-SiC and GaN, the measured added resistivity is typically four times r²SCAN's, and can be far more, probably because the carriers' own scattering is left out. So these values aren't those of a crystal with that many free carriers. The change in the force constants is cut off beyond the nearest atoms, in every method alike. Against r²SCAN's own forces for a frozen sound wave, on ten dopants, that put the bonds' part of the scattering off by about 10% in the middle of the acoustic band, and by a typical factor of 1.5 (2.7 at worst) at the lowest frequencies tested, either way. Against published calculations of 12 defects, r²SCAN's added resistivity is within 40% for nine. For three shallow dopants it's about two to four times smaller than theirs, which we haven't explained."}, "results": {"r²SCAN": {"mean_conductivity_at_300_K_without_free_carriers_W_per_m_K": {"pure": 477, "1e17 per cm³": 476, "1e18 per cm³": 471, "1e19 per cm³": 428, "1e20 per cm³": 265, "1e21 per cm³": 101}, "defects_per_cm3_that_lower_it_by": {"a tenth": 9.7e+18, "half": 1.4e+20}, "with_1e20_defects_per_cm3": {"fall_at_300_K_percent": 44, "added_thermal_resistivity_at_300_K_m_K_per_kW": 1.7, "conductivity_at_300_K_with_part_of_the_scattering_W_per_m_K": {"the change of mass alone": 392, "the change of the bonds alone": 243}, "other_conductivities_W_per_m_K": {"at 200 K": {"pure": 921, "with_defects": 406}, "at 400 K": {"pure": 317, "with_defects": 201}, "at 600 K": {"pure": 190, "with_defects": 138}, "with boundaries that limit free paths to 20 nm, at 300 K": {"pure": 37.9, "with_defects": 31.5}, "with boundaries that limit free paths to 100 nm, at 300 K": {"pure": 115, "with_defects": 74.2}, "with boundaries that limit free paths to 1000 nm, at 300 K": {"pure": 282, "with_defects": 143}}, "below_which_half_of_the_heat_is_carried_by_relaxation_times_at_300_K": {"frequency_THz": {"pure": 5.7}, "free_path_nm": {"pure": 470}}, "mean_scattering_rates_of_phonons_at_300_K_per_ns": {"2 THz": {"by_the_defects": 0.22, "by_their_mass_alone": 0.029, "by_their_bonds_alone": 0.2, "in_the_pure_crystal": 1.9}, "3 THz": {"by_the_defects": 1.2, "by_their_mass_alone": 0.15, "by_their_bonds_alone": 1.2, "in_the_pure_crystal": 9.2}, "4 THz": {"by_the_defects": 3.9, "by_their_mass_alone": 0.48, "by_their_bonds_alone": 4.8, "in_the_pure_crystal": 8.1}, "6 THz": {"by_the_defects": 24, "by_their_mass_alone": 2.5, "by_their_bonds_alone": 110, "in_the_pure_crystal": 25}, "8 THz": {"by_the_defects": 67, "by_their_mass_alone": 9.3, "by_their_bonds_alone": 85, "in_the_pure_crystal": 28}, "12 THz": {"by_the_defects": 100, "by_their_mass_alone": 67, "by_their_bonds_alone": 79, "in_the_pure_crystal": 100}}}, "lowest_resonance": {"frequency_THz": 12}, "the_guest's_neighbours": [{"to": "3 C", "distance_Å": 1.83, "stretching_constant_eV_per_Å2": 4.4}, {"to": "1 C", "distance_Å": 2.27, "stretching_constant_eV_per_Å2": -1.4}], "Si's_neighbours_in_the_pure_crystal": [{"to": "4 C", "distance_Å": 1.89, "stretching_constant_eV_per_Å2": 10.0}], "principal_stiffnesses_against_moving_that_atom_alone_eV_per_Å2": {"Be": [6.2, 12.3, 12.3], "Si in the pure crystal": [26.3, 26.3, 26.3]}}, "HSE06": {"mean_conductivity_at_300_K_without_free_carriers_W_per_m_K": {"pure": 517, "1e17 per cm³": 516, "1e18 per cm³": 510, "1e19 per cm³": 461, "1e20 per cm³": 279, "1e21 per cm³": 103}, "defects_per_cm3_that_lower_it_by": {"a tenth": 9.1e+18, "half": 1.2e+20}, "with_1e20_defects_per_cm3": {"fall_at_300_K_percent": 46, "added_thermal_resistivity_at_300_K_m_K_per_kW": 1.6, "conductivity_at_300_K_with_part_of_the_scattering_W_per_m_K": {"the change of mass alone": 419, "the change of the bonds alone": 256}, "other_conductivities_W_per_m_K": {"at 200 K": {"pure": 986, "with_defects": 421}, "at 400 K": {"pure": 344, "with_defects": 213}, "at 600 K": {"pure": 207, "with_defects": 147}, "with boundaries that limit free paths to 20 nm, at 300 K": {"pure": 39.1, "with_defects": 32.4}, "with boundaries that limit free paths to 100 nm, at 300 K": {"pure": 121, "with_defects": 77.4}, "with boundaries that limit free paths to 1000 nm, at 300 K": {"pure": 305, "with_defects": 151}}, "below_which_half_of_the_heat_is_carried_by_relaxation_times_at_300_K": {"frequency_THz": {"pure": 5.8}, "free_path_nm": {"pure": 510}}, "mean_scattering_rates_of_phonons_at_300_K_per_ns": {"2 THz": {"by_the_defects": 0.23, "by_their_mass_alone": 0.029, "by_their_bonds_alone": 0.21, "in_the_pure_crystal": 1.9}, "3 THz": {"by_the_defects": 1.2, "by_their_mass_alone": 0.15, "by_their_bonds_alone": 1.2, "in_the_pure_crystal": 8.5}, "4 THz": {"by_the_defects": 4.0, "by_their_mass_alone": 0.48, "by_their_bonds_alone": 4.7, "in_the_pure_crystal": 7.4}, "6 THz": {"by_the_defects": 23, "by_their_mass_alone": 2.5, "by_their_bonds_alone": 88, "in_the_pure_crystal": 22}, "8 THz": {"by_the_defects": 65, "by_their_mass_alone": 9.5, "by_their_bonds_alone": 88, "in_the_pure_crystal": 28}, "12 THz": {"by_the_defects": 100, "by_their_mass_alone": 67, "by_their_bonds_alone": 79, "in_the_pure_crystal": 91}}}, "lowest_resonance": {"frequency_THz": 12}, "the_guest's_neighbours": [{"to": "3 C", "distance_Å": 1.82, "stretching_constant_eV_per_Å2": 5.0}, {"to": "1 C", "distance_Å": 2.28, "stretching_constant_eV_per_Å2": -1.3}], "Si's_neighbours_in_the_pure_crystal": [{"to": "4 C", "distance_Å": 1.88, "stretching_constant_eV_per_Å2": 10.5}], "principal_stiffnesses_against_moving_that_atom_alone_eV_per_Å2": {"Be": [6.6, 13.1, 13.2], "Si in the pure crystal": [27.0, 27.0, 27.0]}}, "PBEsol": {"no_result": "By the symmetry of its structure in PBEsol, some of the guest's principal stiffnesses should be equal, but they came out 18% apart. So the force constants that PBEsol takes from r²SCAN don't fit that structure, and no values are given."}}, "agreement": "At 300 K, 1e20 of these defects per cm³ lower the mean conductivity by 44% in r²SCAN and 46% in HSE06. So the methods agree closely on the added resistivity, whose largest value is 1.01 times the smallest. Beside that of the Si that it replaces, the guest's mean stiffness is 61% lower in r²SCAN and 59% lower in HSE06. In r²SCAN and HSE06 the change of the bonds alone scatters more than that of mass. The lowest resonance is at 12 THz in r²SCAN and 12 THz in HSE06.", "structure": {"host": {"cell_in_Å": {"r²SCAN": {"a": 4.354}, "HSE06": {"a": 4.344}, "PBEsol": {"a": 4.358}}, "sites_in_r²SCAN": [["Si", "4a", 0.0, 0.0, 0.0], ["C", "4c", 0.25, 0.25, 0.25]], "starting_structure": "a measured one from the Crystallography Open Database"}, "the_guest's_place_in_r²SCAN_as_fractions_of_the_cell": [0.969, 0.969, 0.969], "nearby_atoms_in_r²SCAN_in_Å_from_the_guest_with_x_along_a_and_y_in_the_plane_of_a_and_b": [["Be", 0.0, 0.0, 0.0], ["C", -0.95, -0.95, 1.23], ["C", -0.95, 1.23, -0.95], ["C", 1.23, -0.95, -0.95], ["C", 1.31, 1.31, 1.31], ["Si", -2.02, -2.02, 0.15], ["Si", -2.02, 0.15, -2.02], ["Si", 0.15, -2.02, -2.02], ["Si", 0.12, 2.29, -2.02], ["Si", 0.12, -2.02, 2.28], ["Si", 2.29, 0.12, -2.02], ["Si", -2.02, 0.12, 2.28], ["Si", 2.29, -2.02, 0.12], ["Si", -2.02, 2.29, 0.12], ["Si", 2.31, 2.31, 0.11], ["Si", 2.31, 0.11, 2.31], ["Si", 0.11, 2.31, 2.31]]}, "notes": {"on all the methods": ["These values are for this defect alone, spread at random, with no clusters or precipitates. The higher concentrations may be far more than the crystal can dissolve.", "A charged defect comes with free carriers or with other defects that balance its charge, and their own scattering is left out, as is any heat that carriers conduct. For a shallow dopant, the free carriers can scatter more than the dopant does.", "The charge's pull on the ions is included only within the supercell. In 16 tests in r²SCAN, carrying it on to 11 Å by Coulomb's law typically raised the added resistivity by about 10% (from −4 to +21%), so it's probably a little low here, unless other charges screen that pull. The rates at the lowest frequencies typically rose by half, and at most nearly threefold, while some others fell. In 56 more tests it moved the lowest resonance by over 10% in about a tenth, and at most by a factor of two.", "Scattering by the defect's spin, or by its hopping between equivalent distortions, is left out.", "In r²SCAN the defect has less symmetry in the small supercell than in the large one. So where HSE06 and PBEsol split neighbours or stiffnesses that are alike in r²SCAN, that's probably their small supercell's doing.", "Spin–orbit coupling is left out.", "In r²SCAN, the added resistivity at 1e20 per cm³ changes by 4.3% without the finest mesh of wavevectors, by relaxation times, and by 6.1% if the second neighbours' own force constants come from the strain alone.", "In the small supercell, one k-point leaves a force of up to 0.17 eV/Å in r²SCAN on the structure that was relaxed with several. So the defect feels its periodic images strongly there, and the other methods' differences from r²SCAN are less sure.", "The pure crystal's own force constants and scattering rates were calculated once beforehand, in 93 core-hours, which the runs below leave out.", "VASP prints its BRMIX warning once in a charged cell's first, rough run, since that starts from neutral atoms' density. That one is harmless."]}, "run_times": ["r²SCAN relaxation in VASP, 2 runs (64 to 216 atoms): 482 to 843 s each on 32 vCPUs (Intel Xeon).", "r²SCAN relaxation in VASP (64 atoms): 65 s on 16 vCPUs (Intel Xeon).", "r²SCAN force constants in VASP, 2 runs (64 atoms): 887 to 1,065 s each on 16 vCPUs (AMD EPYC, Intel Xeon).", "the change in the force constants, and the supercell's stability, 4 runs: 1 to 3 s each on 4 vCPUs (Intel Xeon).", "r²SCAN force constants in VASP, 4 runs (216 atoms): 1,273 to 2,429 s each on 32 vCPUs (AMD EPYC, Intel Xeon).", "the T-matrix, and the Boltzmann equation in phono3py, 3 runs: 339 to 468 s each on 16 vCPUs (AMD EPYC, Intel Xeon).", "the scattering's phase shifts, for any resonances, 3 runs: 66 to 98 s each on 16 vCPUs (AMD EPYC).", "HSE06 relaxation in VASP (64 atoms): 297 s on 16 vCPUs (Intel Xeon).", "HSE06 single point, with the orbitals' phases, in VASP (64 atoms): 231 s on 16 vCPUs (AMD EPYC).", "HSE06 force constants in VASP, 2 runs (64 atoms): 1,647 to 1,732 s each on 16 vCPUs (AMD EPYC).", "PBEsol relaxation in VASP (64 atoms): 89 s on 16 vCPUs (AMD EPYC).", "PBEsol force constants in VASP (64 atoms): 584 s on 16 vCPUs (Intel Xeon)."]}